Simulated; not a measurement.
{"material": "amorphous SiO₂/largely crystalline HfO₂ with an oxide layer of 50% La and 50% Mo", "family": "dipole layers between amorphous silica and largely crystalline hafnia", "design": {"dopant": "La", "codopant": "Mo", "share": 50}, "added_cations_1e14_per_cm2": {"La": 3.63, "Mo": 3.63}, "method": "Learned potentials made this structure. NEP89 quenched the two films, and PET-MAD relaxed them, and then, with every mass set to 25 u, melted the middle of the stack at 5000 K, held it at 3200 K for 4.5 ps, cooled it to 1400 K in 9 ps and then to 100 K, and relaxed it. r²SCAN at 500 eV (PAW, Γ point, dipole correction) then relaxed it for up to 12 steps, towards 0.12 eV/Å. Atoms tagged 0 stayed where the potentials put them, and those tagged 2 moved as one body. The undoped stacks' and crystalline oxides' values were calculated beforehand in the DFT code, with the same PAW files. A threshold shift is the vacuum step of a blank, which is the same stack with a layer of HfO₂, less this stack's.", "check_against_measurements": "This method missed its check: for six elements, differences between mean shifts were 0.32 V off, where 0.25 was allowed and predicting no change gives 0.44. That supports a large change's direction, and not its size. The other quantities are unchecked. No measured shift was compared for Mo.", "limits": "There is no silicon channel, gate metal or fixed charge, and the layer was put at the interface by hand. The potentials have no explicit long-range electrostatics. PET-MAD's energies favour large dipoles more than r²SCAN's do, so it probably exaggerates differences between layers. The slab's free faces can set its gap. The melt's height is fixed by an assumed volume for each oxide, which the added thickness mostly repeats.", "note": "This is one small glass. Its step scatters from glass to glass by 0.6 to 1.2 V, depending on the layer, so only the mean of many is a prediction. A state's shares are as the DFT code divides it among the atoms, and another division would give other shares.", "zero_of_the_shifts": "The blank only adds HfO₂ to HfO₂, which should shift nothing, yet its vacuum step lies 0.26 ± 0.05 V from that of the stack with no layer, for an unknown cause. So the zero of these shifts is unsure by about that much, and those from the blank were mostly more negative than the measured ones.", "threshold_shift_of_all_cells_V": {"mean": -0.446, "standard_error": 0.066, "cells": 127, "mean_from_the_stack_with_no_layer": -0.179}, "r2SCAN": {"vacuum_step_hafnia_less_silica_eV": -0.727, "slab_gap_eV": 1.801, "highest_filled_state_shares": {"Si": 0.0, "O": 0.95, "Hf": 0.04, "La": 0.0, "Mo": 0.0}, "lowest_empty_state_shares": {"Si": 0.0, "O": 0.39, "Hf": 0.02, "La": 0.01, "Mo": 0.58}, "threshold_shift_V": -0.677, "largest_force_left_eV_per_angstrom": 0.133, "dopants": {"La": {"effective_coordination_number": 5.31, "oxygen_bond_angstrom": 2.408, "share_of_its_oxygens_on_Si": 0.35, "share_of_its_oxygens_on_Hf": 0.52}, "Mo": {"effective_coordination_number": 4.42, "oxygen_bond_angstrom": 1.816, "share_of_its_oxygens_on_Si": 0.26, "share_of_its_oxygens_on_Hf": 0.53}}, "Si_O_Si_bridges": 43, "oxygens_on_one_Si": 10, "O_O_bonds": 0}, "structure_from_the_learned_potentials": {"cell_angstrom": [10.5, 10.5, 30.0], "elements": "Si O Si O O Si Si O Si O O O O Si O Si O O O O Si O Si O O Si Si Si O O O O Si O O Si O O O Si O O O Si O Si O O O O O O O Si Si O O O O O O O Si Si Si O Si O O Si O O O Hf O O O Hf Hf O Hf O O O O O O O O O O Hf O O O Hf O O O Hf O O O O O Hf O O O Hf O Hf O Hf Hf O Hf O O O O O Hf Hf O Hf Hf O O O Hf O Hf Hf O O Hf O O O Hf O Hf Hf La La O O O O La O La O O O O O Mo Mo O O O Mo O O Mo O O O", "tags": "00001100011011111111101000011110101011010100110101001100111000000000110012211121221212212221111111212211222122122122121112221111221221122122211111111111111111111111111111", "positions_angstrom": [[4.75, 7.036, 8.582], [2.42, 5.132, 5.836], [0.911, 1.338, 6.101], [9.968, 1.146, 5.332], [0.014, 8.962, 14.012], [7.43, 5.737, 9.246], [4.015, 5.354, 6.214], [6.361, 6.863, 8.792], [9.177, 10.267, 5.765], [10.418, 8.336, 9.949], [8.623, 3.222, 13.468], [8.077, 5.046, 7.935], [2.21, 1.485, 10.635], [3.685, 0.731, 10.63], [6.545, 5.194, 13.995], [9.684, 7.347, 10.975], [2.314, 5.02, 10.697], [8.833, 7.86, 12.287], [4.379, 0.832, 9.159], [2.317, 8.499, 9.226], [1.41, 4.625, 9.369], [4.184, 5.686, 7.823], [3.125, 8.262, 10.611], [8.884, 2.545, 8.047], [4.571, 6.675, 5.426], [6.017, 2.934, 6.189], [1.333, 4.062, 6.43], [9.068, 1.745, 13.021], [0.114, 6.161, 11.668], [7.857, 8.763, 14.655], [3.532, 9.702, 11.119], [9.097, 10.41, 7.405], [0.616, 1.934, 10.641], [2.568, 8.235, 5.445], [2.06, 5.482, 13.437], [8.727, 3.839, 7.074], [9.576, 0.813, 14.231], [6.81, 1.378, 9.885], [7.56, 3.459, 5.984], [9.159, 8.177, 13.889], [10.188, 4.301, 6.437], [4.883, 1.193, 11.661], [1.618, 2.688, 5.595], [0.97, 7.788, 8.798], [0.89, 6.132, 8.91], [6.444, 1.623, 11.47], [4.386, 8.223, 7.522], [6.55, 2.574, 15.32], [6.209, 0.022, 7.441], [10.073, 0.931, 9.841], [0.701, 8.116, 7.263], [10.209, 9.089, 5.245], [0.44, 3.467, 10.041], [1.768, 5.957, 11.956], [6.171, 10.5, 5.811], [0.667, 1.459, 7.701], [6.984, 4.69, 10.356], [1.966, 0.272, 13.234], [4.318, 7.303, 10.108], [5.818, 1.536, 5.35], [7.659, 10.104, 5.235], [1.819, 3.884, 7.951], [4.148, 8.184, 5.899], [5.887, 1.155, 8.551], [1.2, 8.951, 5.959], [4.926, 4.071, 5.797], [9.696, 1.158, 8.291], [5.078, 9.391, 5.31], [4.219, 3.618, 14.435], [7.652, 8.626, 16.29], [1.77, 10.483, 5.971], [5.759, 2.565, 7.76], [6.705, 7.568, 21.212], [4.315, 2.422, 24.34], [0.314, 9.426, 22.752], [6.914, 4.105, 21.036], [1.361, 2.584, 18.992], [2.482, 9.257, 20.315], [6.98, 7.672, 23.238], [1.327, 5.62, 18.984], [4.317, 5.921, 24.339], [3.171, 0.673, 24.762], [4.298, 10.174, 19.498], [5.614, 7.671, 24.71], [9.194, 8.522, 16.906], [0.316, 5.924, 22.752], [5.565, 9.425, 22.754], [6.756, 2.659, 18.869], [0.362, 4.172, 24.707], [8.091, 2.422, 22.949], [8.093, 5.923, 22.947], [2.776, 4.238, 19.378], [4.142, 7.966, 20.842], [2.537, 3.781, 17.104], [4.286, 4.425, 20.868], [8.055, 4.219, 19.202], [6.611, 5.692, 18.965], [1.723, 0.614, 21.11], [8.421, 4.173, 24.76], [0.327, 5.937, 20.627], [5.562, 2.424, 22.753], [3.173, 7.674, 24.761], [4.081, 2.587, 19.197], [1.576, 7.629, 21.153], [0.311, 2.422, 22.749], [9.566, 2.422, 24.337], [3.17, 4.173, 24.765], [0.186, 4.578, 15.968], [5.612, 4.172, 24.709], [9.569, 9.422, 24.34], [9.428, 0.959, 20.415], [9.566, 5.922, 24.337], [0.364, 0.674, 24.709], [4.334, 9.332, 17.583], [1.73, 4.173, 23.236], [2.843, 9.424, 22.95], [0.601, 2.653, 17.152], [5.565, 5.922, 22.752], [6.987, 7.141, 16.551], [9.404, 7.303, 20.597], [1.6, 4.126, 21.134], [8.423, 0.675, 24.764], [4.317, 9.423, 24.339], [6.98, 0.673, 23.239], [2.316, 7.48, 11.749], [9.445, 9.242, 20.82], [0.583, 9.225, 17.472], [9.247, 3.024, 17.907], [2.84, 2.424, 22.951], [2.844, 5.922, 22.95], [5.524, 2.652, 20.602], [5.613, 0.674, 24.711], [1.729, 0.672, 23.235], [5.219, 6.234, 20.629], [7.794, 9.5, 19.76], [8.092, 9.423, 22.956], [1.731, 7.673, 23.236], [6.352, 0.778, 21.089], [8.422, 7.67, 24.764], [0.364, 7.674, 24.708], [6.979, 4.173, 23.236], [9.629, 4.146, 20.414], [5.858, 9.316, 20.543], [0.349, 2.272, 20.676], [8.212, 5.001, 12.232], [2.813, 5.528, 15.604], [8.986, 5.711, 17.721], [5.602, 8.047, 18.695], [6.762, 9.801, 16.92], [10.413, 1.945, 12.092], [8.201, 0.806, 18.294], [0.4, 9.34, 19.484], [4.626, 2.476, 16.99], [4.252, 7.477, 16.533], [4.144, 0.43, 16.562], [1.676, 9.686, 15.817], [1.248, 1.844, 15.362], [5.196, 5.0, 16.529], [0.92, 0.235, 14.538], [9.926, 6.123, 16.32], [9.285, 6.629, 14.61], [4.095, 5.842, 18.765], [7.76, 1.05, 12.247], [5.921, 3.559, 14.035], [0.885, 7.084, 16.612], [10.47, 0.645, 17.369], [5.511, 6.447, 17.544], [2.479, 8.879, 18.28], [6.266, 3.098, 12.243], [8.601, 6.55, 10.098]]}, "structure_after_r2SCAN": {"cell_angstrom": [10.5, 10.5, 30.0], "elements": "Si O Si O O Si Si O Si O O O O Si O Si O O O O Si O Si O O Si Si Si O O O O Si O O Si O O O Si O O O Si O Si O O O O O O O Si Si O O O O O O O Si Si Si O Si O O Si O O O Hf O O O Hf Hf O Hf O O O O O O O O O O Hf O O O Hf O O O Hf O O O O O Hf O O O Hf O Hf O Hf Hf O Hf O O O O O Hf Hf O Hf Hf O O O Hf O Hf Hf O O Hf O O O Hf O Hf Hf La La O O O O La O La O O O O O Mo Mo O O O Mo O O Mo O O O", "tags": "00001100011011111111101000011110101011010100110101001100111000000000110012211121221212212221111111212211222122122122121112221111221221122122211111111111111111111111111111", "positions_angstrom": [[4.75, 7.036, 8.582], [2.42, 5.132, 5.836], [0.911, 1.338, 6.101], [9.968, 1.146, 5.332], [-0.232, 8.605, 14.566], [7.399, 5.708, 9.246], [4.015, 5.354, 6.214], [6.361, 6.863, 8.792], [9.177, 10.267, 5.765], [10.375, 8.291, 9.917], [8.729, 3.103, 13.474], [8.077, 5.046, 7.935], [2.233, 1.454, 10.623], [3.699, 0.697, 10.619], [6.377, 5.131, 13.841], [9.659, 7.298, 10.954], [2.342, 5.0, 10.644], [8.945, 7.904, 12.293], [4.386, 0.806, 9.147], [2.297, 8.52, 9.248], [1.404, 4.613, 9.356], [4.184, 5.686, 7.823], [3.109, 8.242, 10.626], [8.884, 2.545, 8.047], [4.571, 6.675, 5.426], [6.017, 2.934, 6.189], [1.333, 4.062, 6.43], [9.099, 1.628, 12.971], [0.088, 6.089, 11.575], [7.573, 8.369, 14.537], [3.56, 9.671, 11.122], [9.097, 10.41, 7.405], [0.642, 1.901, 10.63], [2.568, 8.235, 5.445], [1.918, 5.343, 13.339], [8.727, 3.839, 7.074], [9.511, 0.514, 14.064], [6.815, 1.372, 9.866], [7.56, 3.459, 5.984], [8.991, 7.898, 13.931], [10.188, 4.301, 6.437], [4.894, 1.162, 11.645], [1.618, 2.688, 5.595], [0.97, 7.788, 8.798], [0.905, 6.126, 8.884], [6.452, 1.599, 11.454], [4.386, 8.223, 7.522], [6.338, 2.364, 15.079], [6.209, 0.022, 7.441], [10.086, 0.909, 9.828], [0.701, 8.116, 7.263], [10.209, 9.089, 5.245], [0.458, 3.436, 10.031], [1.723, 5.903, 11.886], [6.171, 10.5, 5.811], [0.667, 1.459, 7.701], [6.924, 4.626, 10.299], [1.598, -0.27, 12.947], [4.293, 7.288, 10.098], [5.818, 1.536, 5.35], [7.659, 10.104, 5.235], [1.819, 3.884, 7.951], [4.148, 8.184, 5.899], [5.887, 1.155, 8.551], [1.2, 8.951, 5.959], [4.926, 4.071, 5.797], [9.696, 1.158, 8.291], [5.078, 9.391, 5.31], [3.925, 3.362, 14.084], [7.344, 8.049, 16.143], [1.77, 10.483, 5.971], [5.759, 2.565, 7.76], [6.396, 6.905, 20.866], [4.011, 1.767, 23.998], [0.01, 8.771, 22.41], [6.631, 3.45, 20.702], [1.072, 1.953, 18.66], [2.181, 8.627, 19.926], [6.676, 7.017, 22.895], [1.049, 4.974, 18.662], [4.013, 5.266, 23.997], [2.867, 0.018, 24.42], [4.024, 9.539, 19.19], [5.309, 7.016, 24.368], [8.856, 7.943, 16.787], [0.012, 5.269, 22.41], [5.261, 8.77, 22.411], [6.489, 2.022, 18.527], [0.058, 3.517, 24.364], [7.786, 1.767, 22.606], [7.789, 5.267, 22.604], [2.496, 3.587, 19.051], [3.816, 7.294, 20.466], [2.286, 3.231, 16.869], [4.011, 3.788, 20.505], [7.77, 3.595, 18.89], [6.31, 5.049, 18.632], [1.406, -0.044, 20.758], [8.117, 3.517, 24.418], [0.026, 5.293, 20.291], [5.258, 1.768, 22.411], [2.869, 7.018, 24.419], [3.803, 1.928, 18.861], [1.217, 7.041, 20.79], [0.007, 1.766, 22.407], [9.262, 1.766, 23.994], [2.866, 3.518, 24.422], [-0.09, 4.111, 15.724], [5.308, 3.516, 24.367], [9.265, 8.766, 23.998], [9.147, 0.342, 20.062], [9.262, 5.266, 23.995], [0.06, 0.018, 24.367], [4.085, 8.79, 17.246], [1.425, 3.517, 22.894], [2.539, 8.768, 22.608], [0.341, 2.153, 16.841], [5.261, 5.267, 22.41], [6.735, 6.539, 16.265], [9.088, 6.629, 20.221], [1.318, 3.472, 20.8], [8.119, 0.019, 24.422], [4.012, 8.768, 23.996], [6.675, 0.017, 22.896], [2.287, 7.429, 11.735], [9.234, 8.555, 20.44], [0.364, 8.685, 16.976], [8.974, 2.451, 17.582], [2.536, 1.768, 22.609], [2.54, 5.266, 22.608], [5.25, 1.994, 20.249], [5.309, 0.019, 24.369], [1.425, 0.017, 22.892], [4.918, 5.599, 20.312], [7.535, 8.858, 19.485], [7.787, 8.768, 22.614], [1.427, 7.017, 22.893], [6.072, 0.137, 20.747], [8.118, 7.014, 24.421], [0.06, 7.019, 24.366], [6.675, 3.517, 22.893], [9.348, 3.505, 20.097], [5.596, 8.68, 20.216], [0.058, 1.645, 20.348], [8.125, 4.842, 12.234], [2.537, 5.089, 15.479], [8.735, 5.14, 17.539], [5.327, 7.417, 18.38], [6.418, 9.18, 16.795], [10.461, 1.876, 12.079], [7.991, 0.188, 17.999], [0.064, 8.755, 18.992], [4.374, 1.958, 16.64], [4.013, 6.944, 16.23], [4.089, -0.102, 16.23], [1.783, 9.356, 15.601], [1.28, 1.531, 15.075], [5.026, 4.464, 16.084], [0.838, -0.108, 14.431], [9.638, 5.628, 16.135], [9.075, 6.264, 14.414], [3.806, 5.19, 18.344], [7.78, 1.002, 12.169], [5.66, 3.522, 13.972], [0.607, 6.589, 16.408], [10.259, 0.135, 16.839], [5.243, 5.865, 17.254], [2.205, 8.318, 17.916], [6.283, 3.053, 12.237], [8.522, 6.52, 10.145]]}, "run_times": ["melt and quench of 2 cells with the learned potential PET-MAD, 64 runs (170 atoms): 2,538 to 6,444 s each on 4 vCPUs (AMD EPYC, Intel Xeon).", "r²SCAN relaxation, 128 runs (170 atoms): 143 to 1,009 s each on 16 vCPUs (AMD EPYC, Intel Xeon).", "HSE06 single point, 4 runs (170 atoms): 505 to 1,265 s each on 16 vCPUs (AMD EPYC, Intel Xeon)."]}